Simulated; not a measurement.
{"formula": "Cu2GaAlSe4", "space_group": "I-4", "property": "band gap", "method": {"name": "HSE06, without phonons or spin–orbit coupling, but for the values that name the coupling", "program": "dft", "known_error": "In our tests on 80 compounds of Cu or Ag, HSE06 missed the measured gap by 0.35 eV on average, and was usually too narrow."}, "structure": {"cell": {"a": 5.603, "c": 11.067}, "sites": [["Cu", "2a", 0, 0, 0], ["Cu", "2c", 0, 0.5, 0.25], ["Ga", "2b", 0, 0, 0.5], ["Al", "2d", 0, 0.5, 0.75], ["Se", "8g", 0.2483, 0.2494, 0.8741]], "relaxed_in": "r²SCAN", "starting_structure": "a calculated one from the Materials Project"}, "values": {"band_gap_eV": 1.78, "gap_type": "direct", "valence_top_at": "Γ", "conduction_bottom_at": "Γ", "least_direct_gap_eV": 1.78, "band_gap_with_spin_orbit_eV": 1.75}, "measured": ["Measured on CuAl0.5Ga0.5Se2 (alloy): band gap 2.21 eV (single crystal, 10 K, from A exciton series, wavelength-modulated reflectivity)."], "ground_state": {"method": "r²SCAN", "program": "dft", "energy_above_hull_meV_per_atom": 1, "band_gap_eV": 0.99, "magnetic_order": "none"}, "notes_on_the_results": {"notes": ["The gap with spin–orbit coupling is HSE06's, less the 0.03 eV that the coupling takes from the gap in r²SCAN on this structure."]}, "run_times": {"this_property": ["HSE06 single point with band energies (8 atoms, 5×5×5 k-mesh, bands at 1 k-point): 56 s on 16 vCPUs (AMD EPYC).", "r²SCAN+SOC single point with band energies (8 atoms, 5×5×5 k-mesh, with a search for the band edges): 75 s on 16 vCPUs (AMD EPYC).", "Together these used 35 vCPU-minutes.", "Of these, the runs added for a study of the band edges with spin–orbit coupling used 20 vCPU-minutes."]}}